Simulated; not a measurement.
{"formula": "LaVO4", "space_group": "P2_1/c", "property": "the electronic and static permittivities, Born charges and optical vibrations at Γ", "method": {"name": "the dielectric response, starting from the crystal as relaxed in PBE+D3", "program": "our DFT code", "run_in": "PBE+D3", "as_run": ["Our DFT code calculated the response to a field and the vibrations at Γ by perturbation theory in PBE+D3, for the relaxed crystal."], "by_quantity": ["birefringence: PBE+D3, of the electrons alone, at long wavelengths; in size", "refractive index: PBE+D3, of the electrons alone, at long wavelengths"], "in_general": "Perturbation theory gives the electronic permittivity and, except in most magnets, the Born charges. Where it can't take the ground state's functional, another stands in. Harmonic vibrations give the ions' part. Against measurements, r²SCAN's electronic permittivity was typically 5% off (HSE06's 2%), at worst 31% high or 66% low, and the top frequency 3%. Across 120 crystals, r²SCAN's static permittivity was typically 4% off below 20, and 21% above. Our DFT code gives the electrons' response and force constants. A repeat uses VASP. Our own scripts take slopes where runs give only forces or Berry phases, impose symmetry and sum rules, find the modes, and apply Gonze and Lee's formulas."}, "notes": ["Our DFT code calculated the response to a field and the vibrations at Γ by perturbation theory in PBE+D3, for the relaxed crystal."], "values": {"electronic_permittivity": 4.52, "static_permittivity": 16.3, "refractive_index": 2.125, "birefringence": 0.149, "lowest_optical_vibration_at_Γ_in_cm⁻¹": 65, "highest_vibration_at_Γ_without_the_longitudinal_shift_in_cm⁻¹": 875, "highest_vibration_at_Γ_with_the_longitudinal_shift_in_cm⁻¹": 917}, "structure": {"cell": {"a": 6.716, "b": 7.285, "c": 8.392, "beta": 125.73}, "sites": [["La", "4e", 0.1748, 0.1562, 0.2772], ["V", "4e", 0.3151, 0.6646, 0.1997], ["O", "4e", 0.1132, 0.6545, 0.614], ["O", "4e", 0.181, 0.0021, 0.7552], ["O", "4e", 0.344, 0.6047, 0.0182], ["O", "4e", 0.3876, 0.2198, 0.1165]], "relaxed_in": "PBE+D3", "starting_structure": "a measured one from the Crystallography Open Database"}, "notes_on_the_results": {"notes": ["Electronic permittivity ε∞, with the ions held: 4.34 along b, and from 4.28 to 4.92 in the plane of a and c, with a mean of 4.52. Well below the gap and above the vibrations, the mean gives a refractive index of 2.125, and the birefringence is 0.149.", "Born charges in e, as means over directions: La +4.66 (principal values +4.31, +4.51 and +5.14), V +3.68 (principal values +3.19, +3.37 and +4.49), O1 −2.15 (principal values −3.58, −1.74 and −1.12), O2 −2.16 (principal values −3.75, −1.90 and −0.82), O3 −1.98 (principal values −3.58, −1.39 and −0.97), O4 −2.06 (principal values −3.57, −1.84 and −0.76).", "Static permittivity, with the ions free and the cell held: 14.4 along b, and from 14.5 to 19.9 in the plane of a and c, with a mean of 16.3. Of the 11.7 that the ions add to the mean, 2.43 comes from the vibration at 164 cm⁻¹ (kinetic energy 41% O, 38% La and 20% V), 1.62 from that at 162 cm⁻¹ (38% O, 31% La and 31% V) and 1.49 from that at 128 cm⁻¹ (60% O, 28% La and 13% V). The lowest vibration that adds 0.1 or more is at 78 cm⁻¹ (77% La and 14% O), and adds 0.17. The polar vibrations' mean frequency, weighted by what each adds and taken over inverse squares, is 150 cm⁻¹.", "Optical vibrations at Γ, without the longitudinal shift, run from 65 to 875 cm⁻¹, and number 69. The lowest one's kinetic energy is 71% La and 23% O, and the highest one's 79% O and 21% V. With the field that a long polar wave brings, the highest frequency in any direction is 917 cm⁻¹, and that vibration's kinetic energy is 68% O and 32% V."]}, "run_times": {"this_calculation": ["Our DFT code, PBE+D3 DFPT Γ-point phonons, permittivity and Born charges with their ground state (24 atoms, 36 k-points): 5.5 min on 16 vCPUs (AMD EPYC)."]}}